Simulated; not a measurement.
{"reaction": "BiMe2Et → BiMe2 + Et", "what": "Loss of Et from ethyldimethylbismuth as a radical, in the gas", "ligands": {"Me": "methyl", "Et": "ethyl"}, "about": "Each species is calculated as one uncharged molecule in vacuum, in its lowest form found, whatever its form in a real solid, liquid or vapour. Molecules are chosen to fill series, and some have never been made.", "series": ["Loss of Et from MMe2Et as a radical, in the gas", "Loss of X from BiMe2X as a radical, in the gas", "Loss of Et from BiEtZ2 as a radical, in the gas"], "method": {"program": "The DFT code, in Gaussian basis sets, with all electrons and scalar relativity (X2C).", "structures": "Shapes, conformers and spins were searched with the learned potential OrbMol-v2. The lowest few of each spin were then relaxed in PBE0-D3(BJ), which also gave the harmonic vibrations. That used x2c-TZVPPall on C and H, and the energies' basis on other atoms.", "energies": "Single points on those structures, each with a search for lower electronic states, in x2c-TZVPPall (quadruple zeta from K on) with added diffuse functions, and with no counterpoise correction. Open shells are unrestricted, and so is a singlet where that lowers it. Each species has the spin that is lowest in ωB97M-V, which is the main method. ωB97M(2) is a double hybrid.", "CCSD(T)": "On restricted Hartree–Fock orbitals, in x2c-TZVPPall, plus MP2's change on going to x2c-QZVPPall with added diffuse functions. Hf to Hg instead have cc-pwCVTZ-PP and cc-pwCVQZ-PP, with core potentials. The valence is correlated, with any shells just under it, and the rest is frozen. It isn't extrapolated to a complete basis.", "thermal_terms": "An ideal gas at 1 bar, of rigid rotors with PBE0-D3(BJ)'s unscaled harmonic vibrations. The entropy of modes under about 100 cm⁻¹ is damped by Grimme's formula. Only one conformer counts, so entropies and free energies of floppy molecules are rough. All the methods share these terms, and the spin–orbit shift.", "charges_and_bond_orders": "Intrinsic charges and spin populations come from the DFT code's own form of intrinsic atomic orbitals, and bond orders are Wiberg–Mayer indices in similar orbitals.", "spin_orbit_coupling": "Its shift is that of self-consistent two-component PBE0, in a triple-zeta basis with spin–orbit core potentials on heavy atoms. A light degenerate radical has its first-order lowering instead, and a free F, Cl or Br atom has its hydride's shift plus that lowering (an atom's from the DFT code's built-in PBE atom)."}, "check_against_measurements": "This reaction counts as unchecked, as the check had too few cases like it. On 36 measured main-group bond enthalpies (nearly all to H, halogens or alkyls, and none of them to Ga or In), ωB97M-V is off by a mean of 10 kJ/mol (3.1%), and passes the marks that were set beforehand.", "check_of_the_search": "Of 139 random reactions that were searched again, with 2.5 times the effort and other random starts, 0 of 263 species and 2 of 32 saddles came out over 4 kJ/mol lower. The largest fall in a barrier was 41 kJ/mol (13%). The reaction enthalpies moved by a mean of 0.1 kJ/mol (0.04%). That leaves out 1 whose repeat hadn't ended.", "products_less_reactants": {"enthalpy_at_298_K_kJ_per_mol": {"ωB97M-V": 197.1, "PBE0-D3(BJ)": 193.6, "r²SCAN-D4": 178.0, "ωB97M(2)": 205.7, "CCSD(T)": 203.6}, "agreement": "The 5 values agree on its sign. They span 28 kJ/mol, or 14% of ωB97M-V's.", "its_parts_kJ_per_mol": {"ωB97M-V electronic energy": 218.0, "spin–orbit shift": -8.2, "PBE0-D3(BJ) zero-point energy": -15.8, "heating to 298 K": 3.1}, "PBE0-D3(BJ)_entropy_at_298_K_J_per_mol_K": 177, "ωB97M-V_Gibbs_energy_at_1_bar_kJ_per_mol": {"298 K": 144, "500 K": 108, "700 K": 72}, "D3(BJ)_dispersion's_part_of_PBE0's_value_kJ_per_mol": 12.1}, "the_broken_bond_in_PBE0-D3(BJ)": {"ligand": "Et", "distances_Å": {"Bi–C": 2.262}, "bond_order": 0.93, "relaxed_force_constant_N_per_m": 174, "ligand's_intrinsic_charge_e": -0.22, "ligand's_Bader_charge_e": -0.29, "electronic_energy_to_part_the_unrelaxed_fragments_kJ_per_mol": 242, "their_relaxation_afterwards_kJ_per_mol": {"the rest": -1, "the ligand": -28}}, "ceilings_on_the_rate": {"method": "A rough ceiling, as no path was searched: the equilibrium constant, times the rate at which the two products would rejoin if every collision of hard spheres 5 Å across did so, and at most kT/h. A barrier to rejoining, a change of spin or the need to line up makes the real rate lower, perhaps by powers of ten. It's the forward rate alone, in the high-pressure limit, so a small molecule at a reactor's pressure can be far slower, and a surface far faster. The rates aren't checked against measurements, and an error of 10 kJ/mol changes one 8-fold at 300 °C. The methods share their entropies, whose error can be tenfold too, and isn't in the spread.", "200 °C": {"log10_of_the_rate_per_s": {"ωB97M-V": -2.6, "PBE0-D3(BJ)": -2.2, "r²SCAN-D4": -0.5, "ωB97M(2)": -3.5, "CCSD(T)": -3.3}, "spread_across_methods_in_powers_of_ten": 3.1, "in_ωB97M-V": {"set_by": "the products' parting", "ΔH_kJ_per_mol": 196, "log10_of_the_prefactor_of_exp(−ΔH/RT)_per_s": 19.1}}, "300 °C": {"log10_of_the_rate_per_s": {"ωB97M-V": 1.2, "PBE0-D3(BJ)": 1.5, "r²SCAN-D4": 3.0, "ωB97M(2)": 0.4, "CCSD(T)": 0.6}, "spread_across_methods_in_powers_of_ten": 2.5, "in_ωB97M-V": {"set_by": "the products' parting", "ΔH_kJ_per_mol": 196, "log10_of_the_prefactor_of_exp(−ΔH/RT)_per_s": 19.0}}, "400 °C": {"log10_of_the_rate_per_s": {"ωB97M-V": 3.9, "PBE0-D3(BJ)": 4.1, "r²SCAN-D4": 5.4, "ωB97M(2)": 3.2, "CCSD(T)": 3.4}, "spread_across_methods_in_powers_of_ten": 2.2, "in_ωB97M-V": {"set_by": "the products' parting", "ΔH_kJ_per_mol": 195, "log10_of_the_prefactor_of_exp(−ΔH/RT)_per_s": 19.0}}}, "species": [{"species": "BiMe2Et", "name": "ethyldimethylbismuth", "formula": "C4H11Bi", "spin": "singlet", "starts_relaxed": {"by the learned potential": 24, "by DFT, until clearly higher": 3}, "in_PBE0-D3(BJ)": {"bonds_to_the_centre": [{"ligand": "Me", "count": 2, "distances_Å": {"Bi–C": 2.252}, "bond_order": 0.95, "relaxed_force_constant_N_per_m": 182, "ligand's_intrinsic_charge_e": -0.24}, {"ligand": "Et", "count": 1, "distances_Å": {"Bi–C": 2.262}, "bond_order": 0.93, "relaxed_force_constant_N_per_m": 174, "ligand's_intrinsic_charge_e": -0.22}], "angles_degrees": {"C–Bi–C": [93]}, "centre's_charge_e": {"intrinsic": 0.7, "Bader": 0.93}, "dipole_moment_D": 0.2, "highest_filled_level_eV": -6.45, "orbital_gap_eV": 6.23, "zero_point_energy_kJ_per_mol": 357.7, "entropy_at_298_K_J_per_mol_K": 411, "strongest_harmonic_infrared_bands_[cm⁻¹,km/mol]": [[476, 41], [3029, 50], [3061, 47], [3126, 28], [3165, 30]], "atoms_Å": "Bi 0.000 0.000 0.000; C -1.584 -1.104 1.159; H -1.162 -1.434 2.108; H -1.921 -1.966 0.585; H -2.428 -0.441 1.341; C 0.585 1.261 1.770; H -0.189 2.003 1.959; H 1.527 1.768 1.561; H 0.698 0.616 2.641; C 1.330 -2.861 -0.317; C 1.567 -1.570 0.443; H 1.342 -2.702 -1.398; H 2.095 -3.610 -0.093; H 0.363 -3.304 -0.065; H 1.541 -1.726 1.523; H 2.533 -1.129 0.193"}}, {"species": "BiMe2", "name": "dimethylbismuth", "formula": "C2H6Bi", "spin": "doublet", "⟨S²⟩_in_ωB97M-V": 0.753, "starts_relaxed": {"by the learned potential": 16, "by DFT, until clearly higher": 1}, "in_PBE0-D3(BJ)": {"bonds_to_the_centre": [{"ligand": "Me", "count": 2, "distances_Å": {"Bi–C": 2.253}, "bond_order": 0.97, "relaxed_force_constant_N_per_m": 180, "ligand's_intrinsic_charge_e": -0.23}], "angles_degrees": {"C–Bi–C": [92]}, "centre's_charge_e": {"intrinsic": 0.46, "Bader": 0.62}, "centre's_intrinsic_spin_population": 1.03, "dipole_moment_D": 0.12, "highest_filled_level_eV": -5.34, "orbital_gap_eV": 3.03, "zero_point_energy_kJ_per_mol": 186.1, "entropy_at_298_K_J_per_mol_K": 333, "strongest_harmonic_infrared_bands_[cm⁻¹,km/mol]": [[478, 44], [803, 18], [1453, 11], [3060, 27], [3169, 14]], "atoms_Å": "Bi 0.000 0.000 0.000; C 0.480 -0.952 -1.985; H -0.381 -0.852 -2.646; H 0.712 -2.006 -1.841; H 1.336 -0.442 -2.425; C -0.292 2.024 -0.948; H -1.078 1.960 -1.699; H 0.639 2.332 -1.423; H -0.571 2.747 -0.183"}}, {"species": "Et", "name": "ethyl radical", "formula": "C2H5", "smiles": "[CH2]C", "spin": "doublet", "⟨S²⟩_in_ωB97M-V": 0.753}], "run_times": ["search over shapes, conformers and spins, with the learned potential OrbMol-v2, 3 runs (7 to 16 atoms): 14 to 46 s each on 4 vCPUs (AMD EPYC, Intel Xeon).", "PBE0-D3(BJ) relaxations and vibrations, in the DFT code (16 atoms): 337 s on 8 vCPUs (AMD EPYC).", "single points in four functionals, with PBE0's charges and bond orders, in the DFT code (16 atoms): 134 s on 8 vCPUs (AMD EPYC).", "PBE0-D3(BJ) relaxations and vibrations, in the DFT code, 2 runs (7 to 9 atoms): 20 to 160 s each on 4 vCPUs (AMD EPYC).", "single points in four functionals, with PBE0's charges and bond orders, in the DFT code, 2 runs (7 to 9 atoms): 19 to 63 s each on 4 vCPUs (AMD EPYC).", "PBE0 single points without and with spin–orbit coupling, in the DFT code, 3 runs (7 to 16 atoms): 6 to 14 s each on 4 vCPUs (AMD EPYC).", "CCSD(T) in a triple-zeta basis, and MP2 in a quadruple-zeta one, in the DFT code, 2 runs (9 to 16 atoms): 61 to 125 s each on 16 vCPUs (AMD EPYC).", "CCSD(T) in a triple-zeta basis, and MP2 in a quadruple-zeta one, in the DFT code (7 atoms): 9 s on 4 vCPUs (AMD EPYC).", "PBE0-D3(BJ) single points of the two unrelaxed fragments, in the DFT code (9 atoms): 9 s on 4 vCPUs (AMD EPYC)."]}